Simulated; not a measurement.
{"formula": "CdZn3Se4", "space_group": "Amm2", "property": "Pockels effect", "method": {"name": "r²SCAN perturbation theory for χ⁽²⁾, the Raman tensors and the Born charges, and r²SCAN+rVV10 finite displacements for the vibrations at Γ, in a clamped cell at 0 K and at low optical frequency", "program": "The DFT code, with our own scripts for combining those by Veithen, Gonze and Ghosez's formula", "known_error": "In our tests on three crystals whose gaps in r²SCAN are under 1.5 eV, CdSe's r was 0.9 times the measured one, GaAs's 1.4 times, and CuCl's had the wrong sign."}, "notes": ["r is in Voigt's notation, with x, y and z along a, b and c. Symmetry gives the entries that aren't listed, and all change sign in the inverted crystal.", "Each largest value is over all polarisations of the light and directions of the field. The field's sense, which isn't given, is the one that makes r positive, and its parts' signs follow that.", "A field E changes the refractive index n by −n³rE/2.", "The remaining notes are on the crystal's structure and ground state.", "The gap in r²SCAN+rVV10 is typically 20 to 30% too narrow, by our tests."], "caution": "The crystal's structure or ground state is in some doubt; see the notes after the results.", "values": {"largest_r_pm_per_V": 3.19, "largest_n3r_pm_per_V": 52.5, "largest_n3r_over_the_permittivity_along_the_field_pm_per_V": 5.48, "of_the_largest_r": {"light_polarised": "at θ = 54° from z and φ = 90° from x", "field": "at θ = 55° from z and φ = 90° from x", "electrons_part_pm_per_V": 2.78, "ions_part_pm_per_V": 0.41, "clamped_permittivity_along_the_field": 9.58, "vibrations_that_give_most": [{"frequency_cm-1": 193, "part_pm_per_V": 0.1, "kinetic_energy": "56% on Se and 38% on Zn"}, {"frequency_cm-1": 219, "part_pm_per_V": 0.08, "kinetic_energy": "63% on Se and 32% on Zn"}]}, "r_pm_per_V": {"r42": -2.73, "r23": -2.72, "r51": 2.63, "r13": 2.44, "r33": -0.2}, "electrons_parts_pm_per_V": {"r42": -2.37, "r23": -2.37, "r51": 2.15, "r13": 2.16, "r33": -0.2}, "ions_parts_pm_per_V": {"r42": -0.36, "r23": -0.35, "r51": 0.48, "r13": 0.28, "r33": 0.0}, "refractive_indices_for_light_polarised": {"along a": 2.539, "along b": 2.546, "along c": 2.543}}, "structure": {"cell": {"a": 4.057, "b": 8.147, "c": 11.548}, "sites": [["Cd", "2a", 0, 0, 0], ["Zn", "2a", 0, 0, 0.4969], ["Zn", "4e", 0.5, 0.2486, 0.2477], ["Se", "2b", 0.5, 0, 0.3722], ["Se", "2b", 0.5, 0, 0.8606], ["Se", "4d", 0, 0.2381, 0.6284]], "relaxed_in": "r²SCAN+rVV10", "starting_structure": "a calculated one from the Materials Project"}, "ground_state": {"method": "r²SCAN+rVV10", "program": "dft", "energy_above_hull_meV_per_atom": 19, "magnetic_order": "none"}, "notes_on_the_results": {"notes": ["The electrons' response keeps r²SCAN's own gap, which is about 1.5 eV on its k-mesh, though a mesh can miss the band edges. The cell is clamped, as above its acoustic resonances, so the part that a piezoelectric strain adds is left out.", "The product n³r is largest for about the same light and field as r.", "The ratio of n³r to the clamped permittivity along the field is largest for about the same light and field as r.", "The remaining notes are on the crystal's structure and ground state.", "Another structure of this formula, one from the Materials Project in space group P-43m, lies 6 meV per atom below the crystal."]}, "run_times": {"this_property": ["r²SCAN DFPT Raman tensors and χ⁽²⁾ with their ground state (8 atoms, 96 k-points, 832-point k-mesh for the density and further k-points of its own for the field's response): 10 min on 16 vCPUs (AMD EPYC).", "r²SCAN+rVV10 finite-difference Γ-point phonons with their ground state (8 atoms, 120 k-points): 2.1 min on 16 vCPUs (AMD EPYC).", "r²SCAN DFPT permittivity and Born charges with their ground state (8 atoms, 120 k-points, 528-point k-mesh for the density and further k-points of its own for the field's response): 59 s on 16 vCPUs (AMD EPYC).", "Together these used 3.5 vCPU-hours."]}}